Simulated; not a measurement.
{"material": "Ge/Si on Si₀.₅₉₃₇₅Ge₀.₄₀₆₂₅(001)", "family": "junctions of silicon, germanium and tin", "design": {"substrate": "Si0.59375Ge0.40625", "face": "001", "first": "Ge", "second": "Si"}, "junction": "Ge/Si on Si₀.₅₉₃₇₅Ge₀.₄₀₆₂₅(001)", "substrate": "Si0.59375Ge0.40625", "face": "001", "method": "VASP. Each layer is strained to the substrate's lattice and relaxed in r²SCAN+rVV10. Its band edges are HSE06's, plus the shift that spin–orbit coupling gives the valence edge in r²SCAN. A superlattice of the two, relaxed in r²SCAN, lines them up. An alloy's conduction edge is the centre of its lowest unfolded valley.", "check_against_measurements": {"summary": "Against 19 measured junctions on (001), the barrier for holes missed by 0.10 eV on average, which passed narrowly. Most were measured by only one laboratory each, 17 have pure silicon as one side, and only three differ in tin, by up to 10%. The four barriers for electrons all join silicon to alloys with at most 35% germanium, so those in germanium-rich or tin alloys are unchecked, as are junctions of germanium with its tin alloys, the (110) face and the gaps.", "properties": {"barrier for holes": {"bar": "met", "least_change_taken_as_resolved": "0.2 eV"}, "barrier for electrons": {"bar": "missed, with only four measured junctions against the six needed, though those were 0.05 eV off on average", "least_change_taken_as_resolved": "0.2 eV"}}}, "limits": "The atoms are at rest and the interfaces abrupt. Each layer is taken as coherent and uniform, whether or not it could be grown so. This method's gaps are mostly too small, by up to about 0.3 eV in cubic III–V compounds, 0.5 in cubic II–VI ones and 0.9 in ZnO, so it can close a narrow gap that is really open.", "definition": "A barrier is the step in energy that a carrier meets in passing from the first layer into the second, as the mean of the superlattice's two interfaces. For electrons it is the second layer's conduction edge less the first's, and for holes the first layer's valence edge less the second's.", "barriers_eV": {"HSE06": {"electrons": -0.647, "holes": 0.741}, "HSE06 with spin–orbit coupling": {"electrons": -0.647, "holes": 0.836}}, "alignment_as_calculated": "of type II, with electrons in the second layer and holes in the first, whose edges lie 0.02 eV apart (within the method's error of touching)", "first_layer": {"material": "Ge", "cell": "four atoms", "unstrained_a_by_Vegards_law_A": 5.65, "mean_strain_in_plane_percent": -2.28, "strain_along_growth_axis_percent": 1.71, "mean_tensile_stress_in_plane_GPa": -3.6, "mean_bond_lengths_A": {"Ge–Ge": 2.424}, "band_gap_eV": {"HSE06": 0.762, "HSE06 with spin–orbit coupling": 0.664}, "HSE06_valleys_above_conduction_edge_eV": {"Δ": [0.0, 0.0, 0.4], "L": [0.0, 0.0, 0.0, 0.0], "X": [0.22, 0.22, 0.57], "Γ": [0.31]}, "r2SCAN_splitting_of_top_two_valence_bands_eV": 0.134, "structure_before_relaxing": {"cell_A": [[3.904, 0.0, 0.0], [0.0, 3.904, 0.0], [0.0, 0.0, 5.774]], "symbols": ["Ge", "Ge", "Ge", "Ge"], "positions_A": [[0.0, 0.0, 0.722], [1.952, 0.0, 2.165], [1.952, 1.952, 3.609], [0.0, 1.952, 5.052]]}, "structure_after_relaxing": {"cell_A": [[3.904, 0.0, 0.0], [0.0, 3.904, 0.0], [0.0, 0.0, 5.747]], "symbols": ["Ge", "Ge", "Ge", "Ge"], "positions_A": [[0.0, -0.0, 0.718], [1.952, 0.0, 2.155], [1.952, 1.952, 3.592], [-0.0, 1.952, 5.028]]}}, "second_layer": {"material": "Si", "cell": "four atoms", "unstrained_a_by_Vegards_law_A": 5.432, "mean_strain_in_plane_percent": 1.64, "strain_along_growth_axis_percent": -1.26, "mean_tensile_stress_in_plane_GPa": 2.9, "mean_bond_lengths_A": {"Si–Si": 2.368}, "band_gap_eV": {"HSE06": 0.856, "HSE06 with spin–orbit coupling": 0.854}, "HSE06_valleys_above_conduction_edge_eV": {"Δ": [0.27, 0.27, 0.0], "X": [0.41, 0.41, 0.17], "L": [1.13, 1.13, 1.13, 1.13], "Γ": [2.25]}, "r2SCAN_splitting_of_top_two_valence_bands_eV": 0.195, "structure_before_relaxing": {"cell_A": [[3.904, 0.0, 0.0], [0.0, 3.904, 0.0], [0.0, 0.0, 5.35]], "symbols": ["Si", "Si", "Si", "Si"], "positions_A": [[0.0, 0.0, 0.669], [1.952, 0.0, 2.006], [1.952, 1.952, 3.344], [0.0, 1.952, 4.681]]}, "structure_after_relaxing": {"cell_A": [[3.904, 0.0, 0.0], [0.0, 3.904, 0.0], [0.0, 0.0, 5.364]], "symbols": ["Si", "Si", "Si", "Si"], "positions_A": [[-0.0, 0.0, 0.67], [1.952, -0.0, 2.011], [1.952, 1.952, 3.352], [0.0, 1.952, 4.693]]}}, "superlattice_before_relaxing": {"cell_A": [[3.904, 0.0, 0.0], [0.0, 3.904, 0.0], [0.0, 0.0, 33.33]], "symbols": ["Ge", "Ge", "Ge", "Ge", "Ge", "Ge", "Ge", "Ge", "Ge", "Ge", "Ge", "Ge", "Si", "Si", "Si", "Si", "Si", "Si", "Si", "Si", "Si", "Si", "Si", "Si"], "positions_A": [[0.0, 0.0, 0.718], [1.952, 0.0, 2.155], [1.952, 1.952, 3.592], [0.0, 1.952, 5.028], [0.0, 0.0, 6.465], [1.952, 0.0, 7.902], [1.952, 1.952, 9.338], [0.0, 1.952, 10.775], [0.0, 0.0, 12.212], [1.952, 0.0, 13.648], [1.952, 1.952, 15.085], [0.0, 1.952, 16.521], [0.0, 0.0, 17.91], [1.952, 0.0, 19.251], [1.952, 1.952, 20.592], [0.0, 1.952, 21.933], [0.0, 0.0, 23.274], [1.952, 0.0, 24.615], [1.952, 1.952, 25.956], [0.0, 1.952, 27.296], [0.0, 0.0, 28.637], [1.952, 0.0, 29.978], [1.952, 1.952, 31.319], [0.0, 1.952, 32.66]]}, "superlattice_after_relaxing": {"cell_A": [[3.904, 0.0, 0.0], [0.0, 3.904, 0.0], [0.0, 0.0, 33.33]], "symbols": ["Ge", "Ge", "Ge", "Ge", "Ge", "Ge", "Ge", "Ge", "Ge", "Ge", "Ge", "Ge", "Si", "Si", "Si", "Si", "Si", "Si", "Si", "Si", "Si", "Si", "Si", "Si"], "positions_A": [[0.0, 0.0, 0.701], [1.952, 0.0, 2.145], [1.952, 1.952, 3.583], [0.0, 1.952, 5.022], [-0.0, 0.0, 6.461], [1.952, -0.0, 7.9], [1.952, 1.952, 9.34], [-0.0, 1.952, 10.779], [-0.0, -0.0, 12.218], [1.952, -0.0, 13.656], [1.952, 1.952, 15.095], [-0.0, 1.952, 16.539], [-0.0, -0.0, 17.923], [1.952, -0.0, 19.256], [1.952, 1.952, 20.596], [-0.0, 1.952, 21.936], [-0.0, -0.0, 23.275], [1.952, -0.0, 24.615], [1.952, 1.952, 25.955], [0.0, 1.952, 27.295], [0.0, 0.0, 28.635], [1.952, 0.0, 29.975], [1.952, 1.952, 31.315], [0.0, 1.952, 32.648]]}, "run_times": ["r²SCAN+rVV10 relaxation of a strained layer in VASP, 2 runs (4 atoms): 61 to 132 s each on 16 vCPUs (AMD EPYC, Intel Xeon).", "r²SCAN and HSE06 levels of a strained layer in VASP, 2 runs (4 atoms): 24 to 148 s each on 16 vCPUs (AMD EPYC, Intel Xeon).", "r²SCAN levels of a strained layer, without and with spin–orbit coupling, in VASP, 2 runs (4 atoms): 29 to 67 s each on 16 vCPUs (AMD EPYC, Intel Xeon).", "r²SCAN relaxation of the superlattice in VASP (24 atoms): 262 s on 16 vCPUs (AMD EPYC)."]}